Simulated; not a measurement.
{"formula": "MgCdSe2", "space_group": "Pmn2_1", "property": "spin–orbit splittings at the band edges", "method": {"name": "r²SCAN with spin–orbit coupling", "program": "dft", "known_error": "In our tests on 11 semiconductors with no atom heavier than tellurium, r²SCAN's split-off energies were typically 5% under the measured ones (in Carrier and Wei, arXiv:cond-mat/0403409), while its gaps are usually too narrow, and its spin splittings have had only one test against measurement (Sakano et al., arXiv:1205.3005)."}, "notes": ["The bands, and so the gap, were made self-consistent with spin–orbit coupling, with no atom moved.", "The remaining notes are on the crystal's structure and ground state.", "The gap in r²SCAN+rVV10 is typically 20 to 30% too narrow, by our tests."], "caution": "The crystal's structure or ground state is in some doubt; see the notes after the results.", "structure": {"cell": {"a": 3.899, "b": 8.083, "c": 6.37}, "sites": [["Mg", "2a", 0, 0.098, 0], ["Cd", "2a", 0, 0.3815, 0.3955], ["Se", "2a", 0, 0.1021, 0.5982], ["Se", "2a", 0, 0.6583, 0.6]], "relaxed_in": "r²SCAN+rVV10", "starting_structure": "a calculated one from the Alexandria database"}, "values": {"r²SCAN_gap_without_the_coupling_eV": 1.54, "r²SCAN_gap_with_the_coupling_eV": 1.51, "valence_top_at": "Γ", "conduction_bottom_at": "Γ", "valence_spin_splitting_meV": 0, "valence_spin_splitting_coefficient_α_eV_Å": "under 0.05", "conduction_spin_splitting_meV": 0, "conduction_spin_splitting_coefficient_α_eV_Å": 0.05}, "ground_state": {"method": "r²SCAN+rVV10", "program": "dft", "energy_above_hull_meV_per_atom": 80, "magnetic_order": "none"}, "notes_on_the_results": {"notes": ["Without the coupling, neither edge is a threefold level that lies clear of the other bands, so no split-off energy is given.", "Spins at the valence edge: the band's two branches lie within 1 meV of each other. Near Γ they have no splitting that is linear in k, or one with a coefficient under 0.05 eV Å. The fit gives about 0.040, which is too small to be resolved here.", "Spins at the conduction edge: the band's two branches lie within 1 meV of each other. Near Γ they part by 2αk, with a linear coefficient α of 0.05 eV Å along [1 0 0], under 0.05 along [0 1 0], and next to nothing at right angles to both. The spins circle round the point at right angles to k, in Rashba's pattern. Their component along any one axis makes up at most 83% of their squared length, with each direction of k weighted by its splitting squared. Rashba's pattern makes up 88% of the spins' squared length, with the same weights.", "The remaining notes are on the crystal's structure and ground state.", "The crystal's relaxation began in space group P2_1 with 8 atoms in the primitive cell, and ended within 0.03 Å of the higher symmetry of space group Pmn2_1.", "Another structure of this formula, one built by analogy in space group P-4m2, lies 66 meV per atom below the crystal."]}, "run_times": {"this_property": ["r²SCAN single point, 2 runs (8 atoms): 9 s (54 k-points) and 23 s (200 k-points) on 4 vCPUs (AMD EPYC).", "r²SCAN single point with band energies, 2 runs (8 atoms, 54 k-points): 12 s (bands at 20 k-points) and 24 s (bands at 120 k-points) on 4 vCPUs (AMD EPYC).", "r²SCAN+SOC single point with band energies (8 atoms, 54 k-points, with a search for the band edges over many further k-points): 29 s on 16 vCPUs (AMD EPYC).", "Together these used 12 vCPU-minutes."]}}